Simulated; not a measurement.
{"formula": "BiMnGeO5", "space_group": "C2/c", "property": "surface energy and band edges", "of": {"face": "(1 0 0)", "termination": "O, with O at 0.54 Å and BiMnGeO at 1.19 Å beneath it as cut"}, "method": {"name": "r²SCAN+U (U = 1.7 eV on Mn) on a slab", "program": "dft", "known_error": "Magnets with a gap are untested, and on ten faces of other crystals ionisation energies were on average 0.8 eV too low in r²SCAN and 0.4 eV off in HSE06, and up to 1.7 and 1.1 too low. No slab in those tests had a U."}, "notes": ["The slab was started in the crystal's magnetic order, and no other was tried at the face.", "The band edges are the crystal's own, and leave out the face's states in the gap.", "The moments are sizes, for each element's outermost atoms, however deep those lie. Each is within a sphere whose radius is about 0.4 of its atom's shortest bond, so a change in that bond at the face changes the value by that alone.", "The cut breaks 6.0 Bi–O (2.40 Å) and 6.0 Mn–O (1.95 Å) bonds per nm², for the two new faces together.", "In the slab's middle, the orbitals that have a U started from the crystal's own filling. Near its faces they went on from a thinner slab's, which had started from that too. The free atoms were slightly shaken. The outer ions' other fillings weren't searched, and one may lie lower.", "The slab is bare and stoichiometric. A learned potential (PET-OMat) chose its cut and starting positions, from which r²SCAN+U relaxed it, with its middle held. A reconstruction may have been missed.", "The remaining notes are on the crystal's structure and ground state.", "In our tests on oxides, the gap in r²SCAN with a U missed measured ones by 0.5 eV on average, and was about as often too wide as too narrow.", "r²SCAN+U can choose the wrong magnetic order, or give one to a crystal that really has none."], "caution": "Some of these results are doubtful; see the notes after them.", "values": {"surface_energy_J_per_m2": 0.75, "ionisation_energy_eV": 6.48, "electron_affinity_eV": 4.72, "gap_at_face_eV": 1.43, "filled_surface_states_above_valence_top_eV": 0.15, "empty_surface_states_below_conduction_bottom_eV": 0.19, "tensile_surface_stress_averaged_over_directions_N_per_m": 2.9, "outer_atoms_move_out_from_slab_middle_A": {"O": -0.23}, "moment_within_spheres_of_topmost_atoms_μB": {"Mn": 3.34}, "their_moment_within_spheres_in_the_crystal_μB": {"Mn": 3.33}}, "structure": {"cell": {"a": 6.609, "b": 9.536, "c": 6.959, "beta": 113.32}, "sites": [["Bi", "4e", 0, 0.3063, 0.25], ["Mn", "4a", 0, 0, 0], ["Ge", "4e", 0, 0.6619, 0.25], ["O", "4e", 0, 0.0797, 0.25], ["O", "8f", 0.1079, 0.2287, 0.6084], ["O", "8f", 0.1966, 0.4447, 0.9354]], "relaxed_in": "r²SCAN+U (U = 1.7 eV on Mn)", "starting_structure": "a calculated one from the Alexandria database", "slab": {"atoms": 96, "thickness_A": 18.2, "surface_cell": {"a": 6.96, "b": 9.54, "gamma": 90.0}}}, "ground_state": {"method": "r²SCAN+U", "program": "dft", "energy_above_hull_meV_per_atom": 16, "magnetic_order": "antiferromagnetic"}, "notes_on_the_results": {"notes": ["A calculation of the band edges in HSE06 failed.", "The surface stress isn't converged with thickness: a thinner slab gives 2.5 N/m.", "The values leave out spin–orbit coupling, which takes the crystal's gap from 1.77 to 1.73 eV, and can move both band edges."]}, "run_times": {"this_property": ["The learned potential PET-OMat, first guess at the structure, which DFT may not use (32 atoms): 14 s on 4 vCPUs (AMD EPYC).", "The learned potential PET-OMat, screening and relaxations of candidate slabs, 4 runs: from 1.9 min (at most 96 atoms, 1 face) to 10 min (at most 96 atoms, 10 faces) on 16 vCPUs, summing to 24 min.", "r²SCAN+U relaxation in a fixed cell, 9 runs (spin-polarised): from 73 s (32 atoms, 36 k-points, 8 steps) to 5.2 min (128 atoms, 6 k-points, cell with vacuum, 8 steps) on 16 vCPUs, summing to 22 min.", "r²SCAN+U single point, 12 runs (spin-polarised): from 12 s (32 atoms, 36 k-points) to 2.5 min (96 atoms, 12 k-points, cell with vacuum) on 16 vCPUs, summing to 14 min.", "r²SCAN+U single point with band energies, 4 runs (spin-polarised): from 12 s (32 atoms, 24 k-points, bands at 1 k-point) to 6.1 min (128 atoms, 6 k-points, bands at 17 k-points, cell with vacuum) on 16 vCPUs (AMD EPYC), summing to 14 min.", "HSE06 single point with band energies (32 atoms, 24 k-points, bands at 2 k-points, spin-polarised): 46 s on 16 vCPUs (AMD EPYC).", "HSE06 single point, unfinished, 2 runs (64 atoms, 4 k-points, spin-polarised, cell with vacuum): 6.7 h each on 16 vCPUs (AMD EPYC).", "HSE06 single point, unfinished (96 atoms, 4 k-points, spin-polarised, cell with vacuum): 5.0 h on 32 vCPUs (AMD EPYC).", "Together these used 393 vCPU-hours.", "These runs were for 3 cuts of its faces together."]}}